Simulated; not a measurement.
{"formula": "Ce3GeO8", "space_group": "I-42m", "property": "relaxed structure and formation energy", "method": {"name": "r²SCAN", "program": "dft", "known_error": "On oxides and halides in our tests, it missed measured formation enthalpies by 0.07 eV per atom and volumes by 1% on average."}, "notes": ["A learned potential took the relaxation's first steps, and DFT finished it. No distortion of lower symmetry was looked for, except any that an order of spins or orbitals brings, so the crystal may be unstable against one.", "The hull is built from a list of measured and predicted phases of these elements, in the same method. Most of those were relaxed by a learned potential and then loosely by DFT, which in a few left the potential's cell as it was.", "A label such as Ce1 counts that element's sites, in the structure's order.", "The formation energy is relative to fcc Ce, diamond Ge and O₂ molecules.", "Our list of phases has no other structure of this formula, so none was compared.", "The gap in r²SCAN is typically 20 to 30% too narrow, by our tests."], "structure": {"cell": {"a": 5.333, "c": 11.023}, "sites": [["Ce", "2a", 0, 0, 0], ["Ce", "4d", 0, 0.5, 0.25], ["Ge", "2b", 0, 0, 0.5], ["O", "8i", 0.1942, 0.1942, 0.1553], ["O", "8i", 0.1981, 0.1981, 0.4101]], "relaxed_in": "r²SCAN", "before_relaxation": {"source": "a calculated one from the Alexandria database", "space_group": "I-42m", "cell": {"a": 5.371, "c": 11.086}, "sites": [["Ce", "2a", 0, 0, 0], ["Ce", "4d", 0, 0.5, 0.25], ["Ge", "2b", 0, 0, 0.5], ["O", "8i", 0.1944, 0.1944, 0.1553], ["O", "8i", 0.1992, 0.1992, 0.4096]]}}, "values": {"formation_energy_eV_per_atom": -3.189, "energy_above_hull_meV_per_atom": 54, "cohesive_energy_eV_per_atom": 6.4, "band_gap_eV": 2.03, "gap_is_direct": true, "least_direct_gap_eV": 2.03, "density_g_per_cm3": 6.58, "volume_Å3_per_atom": 13.06, "magnetic_order": "none", "dimensions_of_bonding": 3, "is_polar": false, "nearest_neighbours_Å": {"Ge–O": 1.79, "Ce–O": 2.2}, "neighbours": {"Ce1": "8 O (4 at 2.25 and 4 at 2.48 Å) [CeO₈ triangular dodecahedron]", "Ce2": "8 O (4 at 2.20 and 4 at 2.61 Å)", "Ge": "4 O at 1.79 Å [GeO₄ tetrahedron]", "O1": "3 Ce (2 at 2.20 and 1 at 2.25 Å)", "O2": "1 Ge at 1.79 Å and 3 Ce (1 at 2.48 and 2 at 2.61 Å)"}, "shortest_distances_of_other_pairs_Å": {"Ce–Ce": 3.77, "Ce–Ge": 3.77}, "lowest_mixture_of_other_formulas": [{"formula": "CeO2", "space_group": "Fm-3m", "share_of_atoms": 0.75, "formation_energy_eV_per_atom": -3.718, "structure_is_from": "the Materials Project"}, {"formula": "GeO2", "space_group": "P4_2/mnm", "share_of_atoms": 0.25, "formation_energy_eV_per_atom": -1.818, "structure_is_from": "the Materials Project"}], "energy_above_that_mixture_meV_per_atom": 54}, "notes_on_the_results": {"notes": ["Through its 8 O, each Ce shares edges with 8 Ce, and corners with 4 Ge. Through its 4 O, Ge shares corners with 12 Ce.", "The relaxed crystal is itself among the listed phases, one from Alexandria.", "No moments survive from a start with parallel spins.", "The band gap is direct, at a point near k = (0.58, 0, 0). The conduction bands are as low at a point near k = (0.29, 0.29, 1), to within 0.01 eV. Here k is in the reciprocal axes of the conventional cell."]}, "run_times": {"relaxation_and_ground_state": ["The learned potential PET-MAD, first guess at the structure, which DFT may not use (12 atoms): 13 s on 4 vCPUs (AMD EPYC).", "r²SCAN single point, 2 runs (12 atoms): 24 s (75 k-points, spin-polarised) and 32 s (245 k-points) on 4 vCPUs.", "r²SCAN relaxation (12 atoms, 75 k-points, 7 steps): 65 s on 4 vCPUs (Intel Xeon Platinum 8375C).", "r²SCAN single point with band energies, 2 runs (12 atoms, 75 k-points): 12 s (bands at 19 k-points) and 16 s (bands at 63 k-points) on 4 vCPUs.", "Together these used 11 vCPU-minutes."]}}